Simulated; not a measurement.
{"formula": "C14H19N7", "space_group": "P-1", "property": "Bader charges", "method": {"name": "r²SCAN+rVV10, with Bader's analysis of the density", "program": "our DFT code", "known_error": "In our tests on over 100 crystals, our DFT code's and VASP's mean charges of an element differed by 0.01 e in the median, and by about 0.3 e at most, in perchlorates, where our DFT code's match a calculation with all the electrons."}, "notes": ["Sites are numbered by element in the order of the structure's list, and are given only where an element's atoms differ by 0.05 e or more.", "A Bader charge is not an oxidation state: in a salt it's usually smaller, and in an alloy it also counts how the atoms share the space.", "Our own script averages the atoms' charges, and gives any maximum of the density on a bond between two like atoms of a non-metal or metalloid to those atoms.", "The remaining notes are on the crystal's structure and ground state.", "In a crystal of molecules, the gap in r²SCAN+rVV10 was typically 35 to 45% narrower than by G₀W₀ in our tests."], "values": {"mean_charges_e": {"C": 0.33, "H": 0.07, "N": -0.86}, "charges_of_unlike_sites_e": {"C1": 0.37, "C2": 0.38, "C3": -0.03, "C4": 0.38, "C5": 0.37, "C6": -0.06, "C7": 0.45, "C8": 0.47, "C9": 0.49, "C10": 0.69, "C11": -0.04, "C12": 0.38, "C13": 0.38, "C14": 0.36, "H1": 0.09, "H2": 0.11, "H3": 0.13, "H4": 0.04, "H5": 0.01, "H6": 0.05, "H7": 0.1, "H8": 0.08, "H9": 0.08, "H10": 0.08, "H11": 0.06, "H12": 0.09, "H13": 0.07, "H14": 0.12, "H15": 0.05, "H16": 0.11, "H17": 0.05, "H18": 0.08, "H19": 0.03, "N1": -0.89, "N2": -0.75, "N3": -0.86, "N4": -0.74, "N5": -1.14, "N6": -0.89, "N7": -0.75}, "mean_basin_volumes_Å3": {"C": 10.1, "H": 6.4, "N": 12.4}}, "structure": {"cell": {"a": 8.594, "b": 9.251, "c": 10.009, "alpha": 80.11, "beta": 66.04, "gamma": 87.67}, "sites": [["C", "2i", 0.0346, 0.454, 0.2189], ["C", "2i", 0.0842, 0.8552, 0.1107], ["C", "2i", 0.0887, 0.8044, 0.9872], ["C", "2i", 0.1617, 0.7514, 0.4314], ["C", "2i", 0.1824, 0.7235, 0.5783], ["C", "2i", 0.2019, 0.4419, 0.1221], ["C", "2i", 0.2367, 0.2932, 0.1527], ["C", "2i", 0.2626, 0.7892, 0.9021], ["C", "2i", 0.2874, 0.2997, 0.4726], ["C", "2i", 0.3097, 0.9159, 0.1971], ["C", "2i", 0.3186, 0.1489, 0.4828], ["C", "2i", 0.353, 0.1139, 0.6077], ["C", "2i", 0.3737, 0.2597, 0.79], ["C", "2i", 0.4423, 0.6896, 0.257], ["H", "2i", -0.0173, 0.784, 0.9608], ["H", "2i", 0.0198, 0.1139, 0.7943], ["H", "2i", 0.0488, 0.4544, 0.7609], ["H", "2i", 0.0672, 0.8357, 0.4382], ["H", "2i", 0.1105, 0.6513, 0.4158], ["H", "2i", 0.2305, 0.8243, 0.5932], ["H", "2i", 0.2222, 0.9982, 0.2492], ["H", "2i", 0.2539, 0.3704, 0.3911], ["H", "2i", 0.2699, 0.6353, 0.5808], ["H", "2i", 0.285, 0.5285, 0.0413], ["H", "2i", 0.2875, 0.3421, 0.8436], ["H", "2i", 0.315, 0.0759, 0.411], ["H", "2i", 0.3233, 0.7512, 0.7969], ["H", "2i", 0.3549, 0.2381, 0.1039], ["H", "2i", 0.3424, 0.1564, 0.8685], ["H", "2i", 0.3847, 0.0123, 0.6607], ["H", "2i", 0.4142, 0.5958, 0.3469], ["H", "2i", 0.4342, 0.9689, 0.1276], ["H", "2i", 0.4303, 0.6506, 0.1638], ["N", "2i", 0.0204, 0.6815, 0.7016], ["N", "2i", 0.1012, 0.2185, 0.2601], ["N", "2i", 0.2474, 0.8675, 0.0948], ["N", "2i", 0.3013, 0.3542, 0.5825], ["N", "2i", 0.3226, 0.8041, 0.3103], ["N", "2i", 0.3398, 0.2384, 0.6643], ["N", "2i", 0.359, 0.8276, 0.9673]], "relaxed_in": "r²SCAN+rVV10", "starting_structure": "a measured one from the Crystallography Open Database"}, "ground_state": {"method": "r²SCAN+rVV10", "program": "our DFT code", "energy_above_hull_meV_per_atom": 235, "magnetic_order": "none"}, "notes_on_the_results": {"notes": ["The basins leave out 3% of the cell, where the density is under 0.001 electrons per bohr³."]}, "run_times": {"this_property": ["Our DFT code, r²SCAN+rVV10 single point with Bader charges (80 atoms, 64 k-points): 34 s on 16 vCPUs (AMD EPYC)."]}}